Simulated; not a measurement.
{"formula": "Ba2YMoO6", "space_group": "P-1", "property": "phonon spectrum", "method": {"name": "harmonic phonons by finite displacements in r²SCAN+U", "program": "The DFT code for the forces and phonopy 4.13 for the interpolation, with our own scripts for the force constants and sums", "known_error": "In our tests of r²SCAN on magnetic insulators, mostly with a U, the highest optical frequency at Γ, without any longitudinal shift, was typically 1% from the measured one and at worst 35% (17 crystals), and the entropy, which lacks the spins' part, up to 22% too low (4)."}, "notes": ["The force constants are from frozen waves at 8 distinct wavevectors, on a superlattice that is at least 11 Å across.", "In its magnetic state the force constants repeat in a cell 2 times the primitive one, in which modes are counted.", "The LO–TO splitting is from Born charges and ε∞ found by perturbation theory with PBEsol+U, on the crystal as relaxed in PBEsol+U, with a U of 4.38 eV on Mo, so the longitudinal modes and the highest frequency are less sure than the rest.", "The modes are counted in a larger cell than the crystal's primitive one, and each wave holds several of the crystal's own. So Γ, the zone's boundary and a wave that doubles the cell are here the larger cell's, and no frequency counts as the crystal's value at one of those.", "The sums over the modes are given whether or not the crystal survives to each temperature, and leave out anharmonicity, thermal expansion and the spins' part.", "An instability between the calculated wavevectors could be missed, as could a weak one to a uniform strain.", "The Debye temperature is that of a Debye spectrum with the same mean frequency, and can lie far from the usual one, which rests on the sound waves.", "Wavevectors q are in the reciprocal axes of the conventional cell.", "The remaining notes are on the crystal's structure and ground state.", "The crystal's structure is within 0.1 Å of space group C2/m.", "The gap in r²SCAN+U may be too narrow, but a U on Mo or W can also open a gap in a crystal that is really a metal.", "r²SCAN+U can choose the wrong magnetic order, or give one to a crystal that really has none.", "A U can give moments to a compound with one d electron that really has none, as it does the metal SrVO₃, and VO₂, whose ions really pair.", "With a U, an order of the d orbitals can distort a crystal far more than it really does."], "caution": "Some of these results are doubtful; see the notes after them.", "structure": {"cell": {"a": 5.915, "b": 5.927, "c": 5.932, "alpha": 119.29, "beta": 119.25, "gamma": 91.13}, "sites": [["Ba", "2i", 0.249, 0.7485, 0.4977], ["Y", "1a", 0, 0, 0], ["Mo", "1e", 0.5, 0.5, 0], ["O", "2i", 0.2407, 0.7157, 0.9993], ["O", "2i", 0.2648, 0.2647, 0.5247], ["O", "2i", 0.2897, 0.2469, 0.9955]], "relaxed_in": "r²SCAN+U (U = 2.7 eV on Mo)", "starting_structure": "a calculated one from the Materials Cloud three-dimensional crystals database, as copied in the data set Massive Atomic Diversity"}, "values": {"has_imaginary_modes": null, "highest_frequency_cm-1": 798, "dispersion_in_the_larger_cell_cm-1": {"(ζ, 0, 0)": {"ζ = 0": [0, 0, 0, 25, 64, 77, 78, 83, 84, 84, 85, 92, 100, 102, 104, 105, 117, 131, 134, 137, 146, 151, 154, 183, 187, 196, 200, 206, 209, 222, 226, 236, 245, 247, 264, 275, 282, 283, 305, 314, 322, 327, 331, 333, 344, 374, 386, 409, 502, 516, 530, 535, 536, 538, 548, 558, 682, 742, 775, 798], "ζ = 1/4*": [52, 54, 70, 76, 81, 81, 84, 84, 87, 90, 96, 97, 103, 110, 111, 115, 122, 133, 135, 145, 153, 163, 167, 182, 194, 198, 200, 207, 211, 221, 232, 238, 246, 249, 249, 265, 272, 291, 297, 308, 317, 330, 334, 345, 348, 386, 398, 417, 503, 508, 516, 531, 538, 540, 549, 555, 704, 711, 780, 791], "ζ = 1/2": [66, 73, 75, 76, 79, 81, 82, 83, 83, 84, 87, 98, 111, 127, 127, 129, 139, 145, 147, 154, 155, 183, 191, 202, 204, 204, 206, 207, 214, 219, 221, 224, 226, 250, 256, 261, 267, 276, 279, 308, 329, 332, 353, 359, 364, 366, 407, 427, 496, 497, 517, 530, 539, 547, 548, 549, 683, 739, 772, 785]}, "(0, ζ, 0)": {"ζ = 0": [0, 0, 0, 25, 64, 77, 78, 83, 84, 84, 85, 92, 100, 102, 105, 106, 115, 131, 135, 137, 146, 151, 154, 183, 185, 197, 200, 206, 209, 222, 226, 235, 245, 246, 264, 275, 283, 285, 305, 314, 322, 327, 331, 333, 344, 374, 387, 409, 502, 516, 527, 530, 535, 538, 548, 558, 694, 742, 775, 798], "ζ = 1/8*": [30, 31, 48, 55, 69, 71, 78, 84, 88, 89, 90, 97, 99, 100, 102, 112, 119, 120, 129, 137, 141, 143, 147, 174, 184, 187, 200, 208, 214, 226, 236, 240, 244, 247, 254, 279, 281, 290, 304, 308, 326, 328, 331, 332, 348, 369, 391, 408, 503, 513, 528, 531, 535, 537, 550, 556, 704, 737, 780, 796], "ζ = 1/4": [53, 53, 55, 55, 81, 81, 89, 89, 91, 91, 95, 95, 99, 99, 108, 108, 118, 118, 126, 126, 131, 132, 147, 148, 186, 187, 207, 207, 227, 228, 235, 236, 242, 242, 266, 267, 293, 295, 298, 301, 330, 330, 330, 331, 357, 359, 400, 401, 507, 507, 530, 530, 535, 537, 553, 554, 722, 723, 790, 790]}, "(0, 0, ζ)": {"ζ = 0": [0, 0, 0, 25, 64, 77, 78, 83, 84, 84, 85, 92, 100, 100, 102, 105, 113, 131, 137, 139, 146, 151, 154, 183, 184, 200, 200, 206, 209, 222, 226, 230, 245, 245, 264, 275, 280, 283, 305, 314, 321, 327, 331, 333, 344, 374, 390, 409, 501, 516, 530, 535, 538, 548, 555, 558, 658, 742, 775, 798], "ζ = 1/4*": [47, 56, 70, 71, 80, 81, 86, 87, 91, 91, 94, 95, 105, 114, 118, 123, 128, 137, 137, 142, 149, 152, 174, 181, 191, 192, 207, 213, 215, 216, 217, 229, 243, 246, 253, 260, 280, 293, 297, 304, 308, 325, 327, 345, 357, 399, 401, 410, 499, 510, 518, 526, 531, 542, 553, 559, 677, 742, 778, 790], "ζ = 1/2": [72, 74, 77, 78, 78, 81, 81, 83, 84, 85, 85, 86, 113, 128, 131, 138, 144, 148, 149, 150, 155, 179, 183, 201, 203, 205, 208, 210, 213, 221, 222, 224, 232, 245, 251, 257, 265, 278, 285, 287, 331, 333, 348, 352, 362, 371, 409, 430, 496, 497, 516, 529, 537, 538, 545, 548, 685, 742, 774, 784]}}, "density_of_states": {"bin_width_cm-1": 40, "percent_of_modes": [0, 8, 15, 12, 8, 11, 8, 7, 6, 3, 3, 0, 5, 8, 1, 0, 0, 2, 1, 3]}, "mean_frequency_cm-1": 278, "mean_frequency_by_element_cm-1": {"Ba": 93, "Y": 207, "Mo": 256, "O": 356}, "debye_temperature_of_the_mean_frequency_K": 534, "widest_gap_cm-1": 83, "branch_groups": [{"branches": 48, "range_cm-1": [0, 430], "kinetic_energy_percent": {"O": 51, "Ba": 25, "Y": 12, "Mo": 12}}, {"branches": 8, "range_cm-1": [487, 575], "kinetic_energy_percent": {"O": 97}}, {"branches": 2, "range_cm-1": [658, 749], "kinetic_energy_percent": {"O": 93}}, {"branches": 2, "range_cm-1": [771, 798], "kinetic_energy_percent": {"O": 99}}], "zero_point_energy_meV_per_atom": 51.8, "vibrational_free_energy_meV_per_atom": {"50 K": 51, "100 K": 49, "200 K": 35, "298 K": 12, "600 K": -96, "1000 K": -296}, "vibrational_entropy_J_per_K_mol_atoms": {"50 K": 2.4, "100 K": 8.0, "200 K": 18.2, "298 K": 25.9, "600 K": 41.6, "1000 K": 54.0}, "isochoric_heat_capacity_J_per_K_mol_atoms": {"50 K": 5.1, "100 K": 11.3, "200 K": 17.9, "298 K": 20.8, "600 K": 23.7, "1000 K": 24.5}, "isochoric_specific_heat_at_298_K_J_per_g_K": 0.375, "mean_on_site_force_constant_N_per_m": {"Ba": 87, "Y": 257, "Mo": 469, "O": 155}, "rms_displacement_along_one_axis_at_298_K_Å": null, "rms_displacement_along_one_axis_at_0_K_Å": null, "rms_displacement_by_axis_at_298_K_Å": null}, "ground_state": {"method": "r²SCAN+U", "program": "dft", "energy_above_hull_meV_per_atom": 0, "magnetic_order": "antiferromagnetic"}, "notes_on_the_results": {"notes": ["At Γ the optical modes are at 25, 64, 77, 78, 83, 84 (×2), 85, 92, 100, 100, 102, 105, 113, 119, 131, 137, 146, 151, 154, 183, 183, 194, 200, 200, 206, 209, 222, 226, 245, 245, 248, 264, 275, 283, 305, 314, 321, 327, 328, 331, 333, 344, 374, 409, 501, 503, 516, 530, 535, 538, 548, 555, 558, 742, 775 and 798 cm⁻¹. That is without the field of a longitudinal wave, which raises no mode above the highest.", "On the zone's boundary, where a wave doubles the cell, the lowest mode at each point is 53 cm⁻¹ at q = (0, 1/4, 0), 66 cm⁻¹ at q = (1/2, 0, 0), 70 cm⁻¹ at q = (0, 1/4, −1/2), 71 cm⁻¹ at q = (1/2, 0, −1/2), 72 cm⁻¹ at q = (0, 1/2, −1/2), 73 cm⁻¹ at q = (1/2, −1/4, 0) and 74 cm⁻¹ at q = (1/2, 1/4, −1/2). The softest has 68% of its kinetic energy on Ba, 12% on Mo and 10% on Y. Ba moves furthest.", "A mode at Γ or on the zone's boundary is too soft, beside the calculation's noise, to be sure of its frequency or that it's real, so the displacements are unsettled and may be far off, and the sums at 50 to 200 K are less sure than the rest.", "The forces are those of its calculated antiferromagnetic order at 0 K.", "Its d or f orbitals are ordered, and how its modes split depends on which of their states the search found.", "The dispersion's lines are in the reciprocal axes of the conventional cell, and run from Γ up to the wave that doubles the cell in which modes are counted, so each point also has the modes that are folded onto it. A point with * is interpolated, which is least sure for the lowest branches, and can make a real mode imaginary. At ζ = 0 the longitudinal modes have their shift for that direction.", "The remaining notes are on the crystal's structure and ground state.", "The crystal's relaxation began in space group Fm-3m with 10 atoms in the primitive cell, and didn't keep that symmetry.", "Against the structure on which the magnetic orders were first compared, the lowest one's relaxation strains the crystal by up to 1.5% and shifts atoms by up to 0.20 Å."]}, "run_times": {"this_property": ["r²SCAN+U single point, 286 runs (spin-polarised): from 2.2 min (40 atoms, 96 k-points) to 22 min (80 atoms, 48 k-points) on 16 vCPUs, summing to 34 h.", "PBEsol+U single point, 4 runs (40 atoms, spin-polarised): from 12 s (16 k-points) to 93 s (96 k-points) on 16 vCPUs, summing to 2.5 min.", "PBEsol+U search for the lowest filling of the orbitals (40 atoms, 6 k-points, spin-polarised, light settings): 7.8 min on 4 vCPUs (AMD EPYC).", "PBEsol+U relaxation (40 atoms, 36 k-points, spin-polarised, 8 steps): 63 s on 16 vCPUs (AMD EPYC).", "PBEsol+U single point with band energies, 3 runs (40 atoms, 72 k-points, spin-polarised): from 37 s (bands at 15 k-points) to 4.8 min (bands at 156 k-points) on 16 vCPUs, summing to 8.3 min.", "PBEsol+U DFPT permittivity and Born charges with their ground state (40 atoms, 48 k-points, further k-points of its own for the field's response, spin-polarised): 16 min on 16 vCPUs (Intel Xeon).", "phonopy, phonon spectrum and thermal properties from given force constants (20 atoms): 8 s on 4 vCPUs (AMD EPYC).", "phonopy, phonon density of states from given force constants (20 atoms): 3 s on 4 vCPUs (AMD EPYC).", "phonopy, phonon dispersion from given force constants (20 atoms): 2 s on 4 vCPUs (AMD EPYC).", "Together these used 551 vCPU-hours."]}}